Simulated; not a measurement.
{"step": "MoHCp(CO)3* → MoH(CO)3* + (Cp)*", "covered_by": "O*, 20 in the cell, or 11.4 a nm²", "abbreviations": {"Cp": "cyclopentadienyl, C5H5"}, "face": "Mo(110)", "about": "Part of a network of reactions for the thermal atomic layer deposition of Mo on itself. The slab was cut from the crystal at rev-vdW-DF2's lattice (a = 3.149 Å), and is 6.7 Å thick, with its lowest 50% of atoms held. In rev-vdW-DF2's tests of this slab with Cl, CO and an adatom, a finer k-mesh than the energies' moved an energy of adsorption by up to 0.03 eV (1.5%), a wider cell (where the site was the same) by 0.02 eV (0.8%), and more held layers by 0.02 eV (0.9%), where the percentages are of those energies' mean size. ", "method": "Plane-wave PAW DFT in our DFT code. rev-vdW-DF2 made the structures and vibrations, from starts that learned potentials proposed, and r²SCAN+rVV10, optB88-vdW and RPBE are single points on those structures. optB88-vdW is close kin to rev-vdW-DF2, so their agreement shows little. RPBE has no dispersion, so it binds large fragments too weakly, to the slab and to each other. A star marks what is adsorbed. Energies are electronic, with no zero-point energy unless they say so. PET-MAD ran with D3 dispersion. The slab is Mo100, with its lowest 50 atoms held, in a cell of 1.75 nm² by 27.5 Å, with a dipole correction. Its k-mesh is 2×2 shifted for structures and 3×3 for energies, which are extrapolated from a Gaussian smearing of 0.2 eV. Each energy had a search for lower electronic states. rev-vdW-DF2's also tested for a magnet, and the other methods have spin only where it found one. In a bond or a structure the slab's atoms are marked (s) and the layer's (l), and z is from the slab's highest atom under the layer alone. Atoms count as bonded within 1.22 times the sum of their covalent radii plus 0.1 Å, and hollows of different stacking aren't told apart. Wavenumbers are with the slab held still, so by the reduced mass the stretch of a bond to one of its atoms is too low, by up to about half where that atom is much the lighter. The layer is held still too, so the stretch of a heavy atom's bond to one of its light atoms can be several times too low. The layer's copies are spectators, and whatever the equation names is added to them. Every structure has that same count, which stay whole on the slab but are arranged anew, and its energy is taken against the layer alone, as its own search arranged it, which needn't be the lowest way. What is added can squeeze the spectators into the rest of a small cell, which can cost more than on a wide face at this coverage. Only a metal atom that is added, bare or in a complex, may bond to spectators, and not if one of its ligands is their like. Any other bond to one counts as another species, and so as another step. Whether such a layer would form, or last at a process's temperature, isn't tested here. Each reactant and product is at its lowest found, in a cell of its own with the whole layer. But MoHCp(CO)3* was sought by landing the free molecule, so a lower form may lie behind a barrier. A path may pass through such a form, and the values still count from the given one.", "the_layer_alone_in_rev-vdW-DF2": {"copies_by_their_bonds": {"O to 3 Mo": 16, "O to 4 Mo": 4}}, "search": "The learned potential PET-MAD began 64 scans, and refined the lowest. Another search began from a low pose of MoHCp(CO)3* that DFT had relaxed. DFT tried only the lowest few paths, and a lower one may exist. Moves between sites, of the spectators too, are taken to be faster than the step.", "known_errors": ["Against 15 barriers of small molecules on Ru, Rh, Ir and NiAl, derived from measurements (three are those of functionals that match molecular beams, one of them RPBE), the mean absolute error was 0.41 eV (46% of the mean size) in rev-vdW-DF2, 0.50 (55%) in r²SCAN+rVV10, 0.35 (39%) in optB88-vdW and 0.16 (18%) in RPBE. On average rev-vdW-DF2 put the 7 from the gas 0.56 eV (77%) too low, the 5 splittings on the surface 0.29 eV (31%) too low and the 3 recombinations 0.28 eV (22%) too high. In rev-vdW-DF2, 29 differences between them of over 0.2 eV (0.87 on average) were 58% off, and 86% had the right sign. So rev-vdW-DF2 missed our pass mark (0.2 eV and 25%, with differences under 50% off and 85% right in sign). RPBE met it. Trends between faces are barely tested. No measured case had a halogen, a precursor or a large ligand, or was on Mo or a silicide.", "In all 26 whole reactions that were checked against tabulated enthalpies (of metal halides, carbonyls and RuO₄), all four methods put the way from the gaseous precursor to the film too far uphill, by a mean 1.6 to 1.9 eV a molecule (47% to 57% of the mean size). Their spread doesn't show this error, and how it's shared among the steps is unknown.", "That check is of clean faces. Among spectators only two values were checked, water's binding among O on Ru and CO's barrier to burning among O on Rh (with 0.44 of a layer, against the measured 0.5), and the mean absolute error was 0.18 eV (20% of the mean size) in rev-vdW-DF2, 0.33 (37%) in r²SCAN+rVV10, 0.18 (21%) in optB88-vdW and 0.27 (30%) in RPBE. These are too few for a pass.", "A lower arrangement may exist. A fragment that is no step's reactant has seldom had such a start.", "Of 161 random states and tops on covered faces, a search twice as long from another seed found one lower by over 0.1 eV for 29 (18%), by 1.12 eV at most, and only a higher one for 25. It found one for 1 of the 2 that had none.", "In 14 random cases with no spin in the narrower cells, VASP's r²SCAN+rVV10 gave the saddles' heights over their two ends within 0.008 eV of this program's on average (1.0% of their mean size), and 0.04 eV at worst."], "outcome": "The top is a saddle that was converged on DFT's forces, with a negative curvature along its mode. DFT relaxations from its two sides gave the structures before and after it. Those could stop at 0.05 eV/Å, so either may be a shelf and no true minimum. It's the highest point of a path of several stages, not all of which DFT followed.", "top_above_the_reactants_eV": {"covered": {"rev-vdW-DF2": 4.21, "r²SCAN+rVV10": 4.4, "optB88-vdW": 4.08, "RPBE": 4.65, "range": "0.57 eV, 13% of their mean size (0.32 eV without RPBE)"}}, "top_above_the_free_molecule_eV": {"covered": {"rev-vdW-DF2": 1.31, "r²SCAN+rVV10": 1.02, "optB88-vdW": 1.29, "RPBE": 4.26, "range": "3.24 eV, 164% of their mean size (0.29 eV without RPBE)", "signs": "agree"}}, "entrance": "PET-MAD pressed the molecule through the layer onto the slab and lifted it off in several ways, and DFT relaxed only the highest point of the lowest one or two, with the height of its centre held and springs that keep its bonds from stretching far, which can raise it. A point whose layer then moved by over 0.8 Å is passed over, so the easiest way in may be lower. It lay 2.9 Å from the slab, and at -0.38 eV against the free molecule in rev-vdW-DF2. So no clear barrier over the gas was seen, but the potential may hide one further in.", "rates": {"about": "By transition-state theory, at kT/h over the highest in free energy of the top and the two sides, with no tunnelling, diffusion or count of equivalent paths. Where two fragments meet, a constant is per site, and is to be multiplied by both coverages. The adsorbate's atoms vibrate harmonically on a rigid slab, with imaginary modes and those under 50 cm⁻¹ raised to that, which understates the entropy of what is loosely bound. They leave out the layer's own vibrations and the entropy of its arrangements. The products apart have no energy here, so no rise to them is counted.", "°C": [200, 300, 400], "forward": {"rev-vdW-DF2_zero_point_change_to_the_top_eV": -0.08, "rev-vdW-DF2_prefactor_over_the_top_at_300_°C_per_s": "1.0e+13", "log10_rate_constant_per_s": {"rev-vdW-DF2": [-31.1, -23.3, -17.8], "r²SCAN+rVV10": [-33.1, -25.0, -19.3], "optB88-vdW": [-29.7, -22.2, -16.9], "RPBE": [-35.8, -27.2, -21.2], "range": [6.1, 5.0, 4.3], "range_without_RPBE": [3.4, 2.8, 2.4]}}, "from_the_gas": {"about": "Of an ideal gas that is trapped at every collision, and then either leaves or takes this step, on 15 sites a nm². It assumes a free way to where the path begins, which may be a ready hole in the layer, so the real chance may be orders of magnitude lower.", "collisions_per_site_and_s_at_10_Pa": [5100.0, 4700.0, 4300.0], "log10_chance_per_collision_if_the_way_in_is_free": {"rev-vdW-DF2": [-20.3, -17.8, -16.1], "r²SCAN+rVV10": [-17.2, -15.3, -13.9], "optB88-vdW": [-20.1, -17.7, -16.0], "RPBE": [-51.7, -43.7, -38.1], "range": [34.5, 28.4, 24.2], "range_without_RPBE": [3.1, 2.5, 2.2]}}}, "in_rev-vdW-DF2": {"apart": {"MoHCp(CO)3*": "Mo to 4 Mo; C to 3 Mo; O to 2 Mo; C to 1 Mo; H to 3 Mo", "(Cp)*": "C to 1 Mo (×5)"}, "along_the_path": {"before": {"eV_against_the_top_on_the_structures_mesh": -0.32, "parting_Mo1–C4_Å": 2.57, "bonded": "Mo to 3 Mo; C to 1 Mo; C to 3 Mo; O to 2 Mo; C to 2 Mo; Mo to a spectator's O"}, "top": {"eV_against_the_top_on_the_structures_mesh": 0.0, "parting_Mo1–C4_Å": 3.35, "bonded": "Mo to 3 Mo; C to 1 Mo; C to 3 Mo (×2); O to 2 Mo"}, "after": {"eV_against_the_top_on_the_structures_mesh": -0.17, "parting_Mo1–C4_Å": 3.92, "bonded": "Mo to 4 Mo; C to 1 Mo (×2); C to 2 Mo; O to 2 Mo; C to 3 Mo"}}, "at_the_top": {"bonds_to_the_slab_Å": {"Mo1–Mo(s)": [2.8, 2.89, 2.9], "C2–Mo(s)": [2.51], "C14–Mo(s)": [2.12, 2.35, 2.66], "O15–Mo(s)": [2.15, 2.17], "C16–Mo(s)": [2.02, 2.54, 2.69]}, "own_bonds_Å": {"C2–C4": 1.43, "C4–C6": 1.41, "C6–C8": 1.42, "C2–C10": 1.45, "C8–C10": 1.41, "Mo1–C12": 1.97, "C12–O13": 1.15, "Mo1–C14": 1.98, "C14–O15": 1.32, "Mo1–C16": 2.32, "Mo1–O17": 2.5, "C16–O17": 1.2, "Mo1–H18": 1.74}, "bader_charge_e": -1.09, "bader_charges_e": {"Mo1": 1.17, "C2": -0.15, "C4": -0.04, "C6": -0.05, "C8": -0.03, "C10": -0.14, "C12": 0.88, "O13": -1.08, "C14": -0.08, "O15": -1.09, "C16": 0.4, "O17": -1.05}, "work_function_eV": {"the_layer_alone": 6.07, "with_it": 5.76}, "wavenumbers_cm-1": "67i 42 65 91 105 114 118 121 132 143 155 164 206 325 328 349 404 406 430 441 447 455 466 524 529 571 584 631 744 762 794 804 820 853 900 976 1018 1043 1052 1106 1200 1235 1299 1314 1394 1413 1686 1737 1978 3109 3123 3131 3138 3159", "to_the_nearest_spectators_Å": ["H11–O(l) 2.13", "H3–O(l) 2.26", "O15–O(l) 2.57"], "structure_Å": "Mo1 0.00 0.00 2.27; C2 -2.84 3.23 2.85; H3 -2.83 4.32 2.95; C4 -1.92 2.42 3.58; H5 -0.94 2.74 3.93; C6 -2.53 1.18 3.85; H7 -2.12 0.38 4.47; C8 -3.84 1.18 3.30; H9 -4.57 0.38 3.37; C10 -4.05 2.45 2.71; H11 -5.04 2.88 2.59; C12 -0.19 -1.78 3.08; O13 -0.28 -2.80 3.62; C14 -1.76 -0.29 1.40; O15 -2.96 -0.80 1.58; C16 2.23 0.07 1.64; O17 2.44 -0.13 2.81; H18 -0.03 -0.03 4.00; Mo(s) -0.38 -1.51 -0.06; Mo(s) -1.23 1.10 -0.11; Mo(s) 1.50 0.90 -0.05; Mo(s) -2.49 3.60 0.39; Mo(s) -3.96 0.46 0.12; Mo(s) -3.06 -2.20 -0.05; Mo(s) 4.18 0.78 -0.08; Mo(s) 2.24 -1.71 -0.17; O(l) -6.46 2.17 1.18; O(l) -1.86 5.42 1.23; O(l) -5.47 -0.36 1.19"}}, "notes": ["The clean face's top is no saddle."], "doubts": ["Some of these results are doubtful; see the notes after them."], "notes_on_the_results": {"doubts": ["On PET-MAD 11 of 56 starts of MoHCp(CO)3* broke up, so it may split where it reaches the slab, as most of those starts put it in a ready hole in the layer. Its state is only the lowest that stayed whole.", "In rev-vdW-DF2 1 of 4 starts of MoHCp(CO)3* on the clean face didn't stay as they were. The lowest of those became MoCp(CO)3* + H*, 1.11 eV below the given state, which may be short-lived.", "On PET-MAD 49 of 112 starts of MoHCp(CO)3* on the clean face broke up, so it may split as it lands. Its state is only the lowest that stayed whole."]}, "run_times": ["a search for a fragment's layers with the learned potential PET-MAD (137 atoms): 3,365 s on 16 vCPUs (AMD EPYC).", "anneals by molecular dynamics, and relaxations with a learned potential, and not DFT (120 atoms): 127 s on one shared H100.", "relaxations with a learned potential, and not DFT (120 atoms): 2 s on one shared H100.", "rev-vdW-DF2 relaxation of a slab in our DFT code, 5 runs (120 atoms): 97 to 224 s each on 16 vCPUs (AMD EPYC, Intel Xeon).", "rev-vdW-DF2 single point on a slab in our DFT code, with a search for lower electronic states, 2 runs (120 atoms): 64 to 420 s each on 16 vCPUs (AMD EPYC).", "a search for a fragment's poses with the learned potential PET-MAD (118 atoms): 1,747 s on 16 vCPUs (AMD EPYC).", "a search for a step's saddles with the learned potential PET-MAD, 3 runs (118 to 138 atoms): 3,165 to 5,310 s each on 16 vCPUs (AMD EPYC, Intel Xeon).", "a search for a fragment's poses among spectators with the learned potential PET-MAD (138 atoms): 1,302 s on 16 vCPUs (AMD EPYC).", "rev-vdW-DF2 search for a saddle and its ends in our DFT code, with the learned potential PET-MAD choosing the steps, 2 runs (138 atoms): 2,705 to 12,037 s each on 16 vCPUs (AMD EPYC, Intel Xeon).", "a run of our DFT code that needed more memory, 2 runs (120 to 138 atoms): 266 to 327 s each on 16 vCPUs (AMD EPYC, Intel Xeon).", "rev-vdW-DF2 single point on a slab in our DFT code, with a search for lower electronic states, 2 runs (120 to 138 atoms): 310 to 553 s each on 32 vCPUs (AMD EPYC, Intel Xeon).", "r²SCAN+rVV10 single point on a slab in our DFT code, with a search for lower electronic states, 2 runs (120 to 138 atoms): 423 to 675 s each on 16 vCPUs (AMD EPYC, Intel Xeon).", "optB88-vdW single point on a slab in our DFT code, with a search for lower electronic states, 2 runs (120 to 138 atoms): 142 to 245 s each on 16 vCPUs (AMD EPYC, Intel Xeon).", "RPBE single point on a slab in our DFT code, with a search for lower electronic states, 2 runs (120 to 138 atoms): 119 to 177 s each on 16 vCPUs (AMD EPYC, Intel Xeon).", "rev-vdW-DF2 relaxation of a held top in our DFT code, with the learned potential PET-MAD choosing the steps (138 atoms): 205 s on 16 vCPUs (AMD EPYC).", "rev-vdW-DF2 force constants of an adsorbate by finite differences in our DFT code, 3 runs (138 atoms): 1,920 to 2,416 s each on 16 vCPUs (Intel Xeon)."]}